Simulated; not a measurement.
{"material": "amorphous Hf₇₄Sr₂₆ oxide", "family": "amorphous high-κ oxides", "design": {"base": "Hf", "second": "Sr", "second_percent": 26, "third": null, "third_percent": 0, "fourth": null, "fourth_percent": 0, "nitrogen": 0}, "nominal_atomic_percent": {"Hf": 27.01, "O": 63.5, "Sr": 9.49}, "method": "One cell of this glass, which learned potentials quenched from the melt and DFT then relaxed. One cell's values scatter about the glass's. Springs kept the hot anions from pairing. So fast a quench leaves more disorder than a real glass has, and the composition may really crystallise or unmix. VASP then calculated the cells in r²SCAN+rVV10 at one k-point, without spin. A cell counts as relaxed if no force is over 0.15 eV/Å. A learned potential proposes how the ions follow a strain or a field, and directions in which it slides are pinned. That can leave one cell's modulus a fifth too high. The moduli are Voigt's averages, an upper bound. Neighbours are counted within 1.32 times the cation's usual distance to its three nearest anions, and their means are over the cations. The mean bond length averages each kind of bond's median. The formation energy is from the elements' crystals and molecules, whose runs had their own cutoff and k-meshes, with no correction. The electrons' responses are plain r²SCAN's. The spectrum is of independent electrons on a finer mesh, with the empty bands raised by HSE06's shift. Tauc's line is fitted where α is 30,000 to 200,000 per cm, and no gap is given where it ends well below the cells' lowest transitions. The index is at 633 nm, from ε∞ in a finite field, with that spectrum's dispersion.", "check_against_measurements": {"summary": "Against measurements on dense films and bulk glasses of oxides and oxynitrides, this method's mean error, and its root-mean-square error in a change, were: density 1% low and 5% (45 cases); Young's modulus 18% low and 21% (29 cases); index 1% high and 3% (34 cases); dielectric constant κ 3% low and 37% (76 cases); Tauc gap 13% low and 23% (31 cases, and 1 with no value). Over amorphous materials of all sorts, they were 1% high and 2% for 50 bond lengths, and 1% high and 13% for 53 coordination numbers. No formation energy or thermal conductivity was compared.", "properties": {"density": {"bar": "met", "least_change_taken_as_resolved": "12%"}, "Young's modulus": {"bar": "missed, with an error in a change of 21% (23% among films), against a bar of 11% and 64% for predicting no change", "least_change_taken_as_resolved": "26%"}, "refractive index": {"bar": "missed, with an error in a change of 4.1% among films, against a bar of 3.5% and 19% for predicting no change", "least_change_taken_as_resolved": "7%"}, "dielectric constant κ": {"bar": "missed, with an error in a change of 37% (45% among films), against a bar of 15% and 90% for predicting no change", "least_change_taken_as_resolved": "57%"}, "Tauc gap": {"bar": "missed, with an error in a change of 23%, against a bar of 9% and 39% for predicting no change", "least_change_taken_as_resolved": "26%"}, "mean bond length": {"bar": "missed, with an error in a change of 2.7% among films, against a bar of 2% and 22% for predicting no change", "least_change_taken_as_resolved": "4%"}, "mean coordination number": {"bar": "missed, with an error in a change of 13% (15% among films), against a bar of 10% and 69% for predicting no change", "least_change_taken_as_resolved": "17%"}}}, "atoms_in_the_cell": {"Hf": 27, "O": 63, "Sr": 9}, "density_g_per_cm3": 7.99, "youngs_modulus_gpa": 115.457, "mean_coordination": 6.222, "mean_bond_length_angstrom": 2.217, "formation_energy_ev_per_atom": -3.659, "static_dielectric_constant": 14.771, "refractive_index": 1.977, "tauc_gap_ev": 5.63, "bulk_modulus_gpa": 110.209, "shear_modulus_gpa": 43.556, "electronic_dielectric_constant": 3.8, "hse06_gap_between_levels_at_gamma_ev": 5.145, "failures": [], "structure_from_the_learned_potential": {"cubic_cell_side_angstrom": 11.142, "positions_angstrom": {"Hf": [[6.475, 9.597, 2.128], [1.419, 4.395, 1.509], [8.141, 8.298, 10.5], [3.491, 7.143, 2.609], [6.081, 6.872, 7.498], [0.977, 10.384, 6.731], [1.7, 10.705, 1.302], [10.539, 2.374, 10.144], [9.705, 5.485, 11.021], [9.49, 3.148, 2.3], [9.28, 1.319, 6.92], [4.922, 1.486, 7.778], [9.862, 10.875, 0.865], [6.704, 10.06, 7.354], [9.179, 7.01, 2.913], [0.964, 8.437, 4.1], [7.945, 3.736, 8.838], [3.653, 2.913, 10.938], [3.278, 5.841, 9.878], [6.644, 1.955, 4.314], [1.898, 0.289, 9.466], [2.152, 3.181, 7.544], [8.087, 4.856, 5.728], [11.076, 4.731, 4.776], [1.286, 7.892, 0.052], [4.529, 1.101, 2.023], [6.2, 7.202, 4.432]], "O": [[9.972, 4.19, 9.374], [0.451, 0.72, 10.925], [3.019, 0.851, 0.195], [7.626, 8.398, 3.492], [0.001, 9.353, 0.572], [10.781, 3.656, 0.596], [9.464, 7.012, 9.662], [3.671, 2.457, 6.494], [11.06, 6.412, 3.748], [0.328, 3.465, 3.046], [1.435, 3.788, 5.749], [0.804, 2.073, 8.643], [3.245, 7.096, 0.48], [4.684, 4.661, 10.658], [6.487, 8.328, 0.496], [5.606, 10.919, 8.808], [2.755, 10.935, 7.513], [5.722, 8.773, 6.213], [4.48, 7.094, 8.736], [9.087, 5.013, 1.874], [8.929, 7.313, 0.979], [5.945, 0.094, 3.369], [2.103, 4.28, 10.674], [7.821, 4.654, 10.641], [6.476, 3.675, 5.292], [5.871, 0.514, 6.265], [10.017, 5.562, 6.219], [11.03, 0.829, 6.088], [2.312, 9.714, 10.617], [1.697, 7.16, 9.402], [5.118, 6.014, 3.12], [8.259, 10.55, 1.984], [3.345, 2.015, 9.062], [7.616, 6.991, 6.074], [9.246, 1.706, 0.62], [0.546, 8.435, 6.226], [2.72, 7.506, 4.496], [2.834, 2.934, 1.672], [2.835, 4.906, 8.064], [2.455, 5.46, 2.817], [8.345, 1.28, 5.184], [5.399, 10.741, 0.872], [7.701, 5.881, 3.876], [0.087, 0.283, 2.378], [7.569, 2.623, 2.679], [0.396, 10.385, 8.594], [4.73, 2.309, 3.629], [6.283, 2.527, 8.719], [1.633, 10.24, 4.758], [8.678, 10.154, 10.46], [7.076, 8.392, 8.643], [4.981, 6.29, 5.936], [5.002, 8.57, 3.233], [5.381, 2.366, 0.677], [1.957, 8.686, 2.168], [2.963, 0.113, 2.768], [8.954, 1.725, 9.014], [0.411, 6.18, 0.721], [9.372, 3.805, 4.356], [8.747, 3.261, 6.968], [10.276, 8.692, 3.359], [7.152, 5.207, 7.761], [8.605, 10.451, 6.978]], "Sr": [[7.038, 0.961, 10.669], [6.38, 4.597, 1.451], [4.642, 9.104, 10.282], [9.007, 10.364, 4.272], [9.685, 7.622, 7.381], [2.629, 7.072, 6.942], [1.432, 1.538, 4.064], [4.147, 10.258, 4.847], [4.064, 4.32, 4.706]]}}, "structure_relaxed_by_dft": {"cubic_cell_side_angstrom": 11.12, "positions_angstrom": {"Hf": [[6.459, 9.58, 2.132], [1.415, 4.379, 1.498], [8.117, 8.282, 10.477], [3.486, 7.133, 2.593], [6.076, 6.86, 7.482], [0.978, 10.354, 6.706], [1.683, 10.691, 1.292], [10.514, 2.365, 10.133], [9.691, 5.47, 11.003], [9.474, 3.136, 2.308], [9.285, 1.314, 6.915], [4.914, 1.482, 7.751], [9.835, 10.858, 0.884], [6.686, 10.037, 7.333], [9.155, 6.994, 2.904], [0.954, 8.411, 4.075], [7.943, 3.726, 8.814], [3.641, 2.906, 10.909], [3.277, 5.836, 9.849], [6.623, 1.936, 4.324], [1.89, 0.285, 9.438], [2.146, 3.173, 7.531], [8.08, 4.842, 5.715], [11.064, 4.724, 4.757], [1.276, 7.879, 0.043], [4.516, 1.104, 2.021], [6.185, 7.187, 4.423]], "O": [[9.968, 4.183, 9.355], [0.446, 0.709, 10.906], [3.011, 0.847, 0.176], [7.61, 8.376, 3.482], [11.114, 9.337, 0.58], [10.761, 3.64, 0.606], [9.452, 7.0, 9.647], [3.636, 2.414, 6.461], [11.043, 6.411, 3.73], [0.337, 3.463, 3.047], [1.44, 3.797, 5.741], [0.794, 2.068, 8.628], [3.233, 7.095, 0.469], [4.672, 4.659, 10.64], [6.468, 8.305, 0.502], [5.585, 10.907, 8.78], [2.762, 10.871, 7.51], [5.707, 8.749, 6.193], [4.476, 7.091, 8.722], [9.078, 5.006, 1.882], [8.903, 7.295, 0.972], [5.923, 0.09, 3.371], [2.094, 4.263, 10.638], [7.815, 4.622, 10.628], [6.46, 3.655, 5.311], [5.874, 0.517, 6.231], [9.999, 5.557, 6.198], [11.03, 0.838, 6.062], [2.292, 9.694, 10.59], [1.683, 7.14, 9.368], [5.107, 6.002, 3.113], [8.24, 10.536, 2.013], [3.335, 2.008, 9.029], [7.605, 6.987, 6.057], [9.22, 1.703, 0.614], [0.53, 8.417, 6.191], [2.715, 7.484, 4.481], [2.829, 2.911, 1.664], [2.853, 4.899, 8.032], [2.456, 5.444, 2.8], [8.337, 1.285, 5.184], [5.389, 10.722, 0.867], [7.686, 5.859, 3.872], [0.077, 0.311, 2.386], [7.553, 2.609, 2.686], [0.367, 10.383, 8.566], [4.707, 2.307, 3.636], [6.267, 2.532, 8.692], [1.632, 10.219, 4.742], [8.651, 10.14, 10.455], [7.06, 8.381, 8.624], [4.971, 6.275, 5.927], [4.983, 8.555, 3.226], [5.371, 2.365, 0.674], [1.945, 8.665, 2.158], [2.952, 0.109, 2.756], [8.928, 1.72, 8.997], [0.414, 6.161, 0.727], [9.358, 3.788, 4.349], [8.754, 3.257, 6.953], [10.249, 8.687, 3.327], [7.159, 5.208, 7.747], [8.59, 10.431, 6.964]], "Sr": [[7.023, 0.975, 10.655], [6.368, 4.575, 1.462], [4.63, 9.106, 10.259], [8.988, 10.328, 4.297], [9.675, 7.61, 7.375], [2.634, 7.071, 6.928], [1.464, 1.546, 4.071], [4.127, 10.231, 4.84], [4.045, 4.318, 4.709]]}}, "run_times": ["melt and quench on the learned potential PET-MAD-S 1.6 (with VASP's single points, to correct its pressure), 6 runs (99 to 101 atoms): 4,610 to 14,285 s each on 4 vCPUs (AMD EPYC, Intel Xeon).", "r²SCAN+rVV10 relaxation in VASP, 6 runs (99 to 101 atoms): 365 to 992 s each on 16 vCPUs (AMD EPYC, Intel Xeon).", "r²SCAN response to a field in VASP, 4 runs (99 to 101 atoms): 982 to 2,547 s each on 16 vCPUs (AMD EPYC, Intel Xeon).", "r²SCAN+rVV10 force constants in VASP, 4 runs (99 to 101 atoms): 506 to 1,277 s each on 16 vCPUs (AMD EPYC, Intel Xeon).", "r²SCAN+rVV10 elastic constants in VASP, 6 runs (99 to 101 atoms): 812 to 1,486 s each on 16 vCPUs (AMD EPYC, Intel Xeon).", "HSE06 levels in VASP, 4 runs (99 to 101 atoms): 282 to 430 s each on 16 vCPUs (AMD EPYC, Intel Xeon).", "r²SCAN optical spectrum in VASP, 4 runs (99 to 101 atoms): 776 to 1,278 s each on 16 vCPUs (AMD EPYC, Intel Xeon)."]}